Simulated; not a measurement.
{"formula": "TlPmGeCl6", "space_group": "P-31c", "property": "refractive index and optical absorption", "method": {"name": "r²SCAN+rVV10 by independent particles, moved to HSE06's gap, without excitons, local fields, phonons or spin–orbit coupling", "program": "our DFT code", "known_error": "We have no test with 4f electrons held in the core, and in our tests on 54 other crystals with direct gaps over 1.2 eV, it missed the refractive index measured below the gap by 3% on average."}, "notes": ["The 4f electrons of Pm are held in the core, so every transition from or to them is missing, and the real crystal can absorb light below these onsets.", "The onsets share the error of HSE06's gap. In our tests on ten halides of Tl or Pb, HSE06 without spin–orbit coupling missed the measured gap by 0.3 eV on average, either way.", "In our tests on five halides of Tl or Pb, HSE06's gap with the coupling was 0.4 to 1.0 eV narrower than the measured one.", "The remaining notes are on the crystal's structure and ground state.", "Pm is calculated as trivalent, with its 4f electrons held in the core, so their moment and levels are left out. Its PAW file is pslibrary's, regenerated with an added f projector that was set by agreement with VASP.", "The gap in r²SCAN+rVV10 is usually too narrow, but the 4f levels that are left out, above all Pr's and Tb's, can really lie inside a wide gap, and make the real one narrower still.", "With spin–orbit coupling a gap in r²SCAN+rVV10 is usually too narrow, so it needn't be nearer the real one than the gap without.", "The ground state's values with spin–orbit coupling are our DFT code's without it, plus the changes that VASP finds in r²SCAN, since our DFT code can't add it with our PAW files that hold 4f electrons in the core."], "caution": "Some of these results are doubtful; see the notes after them.", "values": {"refractive_index_at_long_wavelengths": 1.93, "electronic_permittivity": 3.72, "refractive_index_at_589_nm": 1.99, "refractive_index_at_589_nm_by_polarisation": {"across c": 2.01, "along c": 1.96}, "birefringence_at_long_wavelengths": 0.038, "birefringence_at_589_nm": 0.046, "abbe_number": 20, "onset_of_direct_absorption_at_1_per_μm_eV": 4.66, "onset_above_band_gap_eV": 0.21, "onset_of_direct_absorption_at_10_per_μm_eV": 4.77, "direct_absorption_at_589_nm_per_μm": 0, "efficiency_of_an_ideal_solar_cell_0.5_μm_thick_by_direct_absorption_percent": 0.0}, "structure": {"cell": {"a": 7.033, "c": 13.084}, "sites": [["Tl", "2b", 0, 0, 0], ["Pm", "2c", "1/3", "2/3", 0.25], ["Ge", "2d", "2/3", "1/3", 0.25], ["Cl", "12i", 0.0068, 0.3776, 0.6332]], "relaxed_in": "r²SCAN+rVV10", "starting_structure": "a calculated one from the Alexandria database"}, "ground_state": {"method": "r²SCAN+rVV10", "program": "our DFT code", "energy_above_hull_meV_per_atom": 90, "magnetic_order_without_4f_moments": "none"}, "notes_on_the_results": {"notes": ["Every transition is moved up by 0.58 eV, which makes the least direct gap 4.65 eV, as in HSE06. The band gap in HSE06 is 4.44 eV, and without phonons nothing is absorbed between the two.", "The transition across r²SCAN+rVV10's least direct gap, at Γ, is allowed: its Kane energy 2|p|²/m is 2.56 eV, as a mean over polarisations (0.95 across c and 5.8 along c). That is summed over the 3 transitions within about 0.03 eV of the lowest. Another strong transition lies only 0.12 eV higher, and isn't counted.", "The polarisations' onsets lie close together: their spread, from where one reaches 1 per μm to where all do, is 0.02 eV.", "Up to 12 eV, the mean ε₂, smoothed by 0.1 eV, has peaks of 7.1 at 5.0 eV, 3.6 at 5.7 eV, 6.8 at 6.8 eV and 3.6 at 9.4 eV.", "Spin–orbit coupling, which is left out, narrows the least direct gap by an estimated 0.36 eV, and may move the onsets by as much.", "The remaining notes are on the crystal's structure and ground state.", "The ground state's band edges weren't searched for again with spin–orbit coupling, so its gap with that may be too wide."]}, "run_times": {"this_property": ["Our DFT code, HSE06 single point with band energies (18 atoms, 12 k-points, bands at 3 k-points): 62 s on 16 vCPUs (AMD EPYC).", "Our DFT code, r²SCAN+rVV10 single point with independent-particle optics (18 atoms, 48 k-points, 188 bands, k·p interpolation between the k-points): 4.4 min on 4 vCPUs (Intel Xeon).", "Our DFT code, r²SCAN+rVV10 single point with independent-particle optics (18 atoms, 48 k-points, 1 k-point for the optics, 57 empty bands): 63 s on 4 vCPUs (Intel Xeon).", "Together these used 38 vCPU-minutes."]}}